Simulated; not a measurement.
{"formula": "La2Y3Ag3", "space_group": "Immm", "property": "orbital make-up of the electronic states", "method": {"name": "r²SCAN, with Löwdin's projections of the states", "program": "our DFT code", "known_error": "In our tests on 61 crystals, our DFT code and VASP agreed within 0.05 eV on a centre and 1 point on a share nine times in ten, but another choice of orbitals often changes a share by 10 to 60% of itself, and typically moves a centre by 0.1 eV, or by 0.3 for an early metal's d and 0.7 for a metal's p."}, "notes": ["Our DFT code projects the states on free atoms' orbitals, made orthogonal by Löwdin's method, and our own script averages over energy, so counts and shares are approximate.", "A shell's centre is the mean energy of the middle 80% of its filled states, over all its element's atoms, and its marks are the means around their 10% and 90% points. Its count includes its share of the bonds, so a formally empty shell has one too.", "Energies are from the Fermi level, and states are counted down to −12 eV, or −17 for La 5d and Y 4d. A shell may have gaps between its marks, so its centre is a mean and needn't be a level. Weight in a distant band can pull a mark far out, and the centre too.", "Densities of states are of both spins, and are converged to about 5%, except beside narrow peaks and in dips. Those at the Fermi level are averaged over about 0.1 eV, so beside a steep edge they take in its tail.", "The rest of the states lies in shells that aren't named, such as most elements' outer s, or in no orbital, as between the atoms. Most metals' empty p shells aren't projected on, so their neighbours' counts and shares take in part of that weight.", "The d shells of La and Y are wide enough to take in part of the neighbours' states, so their weight in the filled states and at the Fermi level can be too high.", "The f shell of La is empty in the free atom, so its count is mixed in from other states, and its weight in the filled states and at the Fermi level depends much on the projection."], "values": {"filled_shells": {"La 5d": {"electrons_per_atom": 2.5, "centre_eV": -1.03, "lower_mark_eV": -3.0, "upper_mark_eV": -0.2}, "La 4f": {"electrons_per_atom": 0.1, "centre_eV": -0.69, "lower_mark_eV": -2.7, "upper_mark_eV": -0.1}, "Y 4d": {"electrons_per_atom": 2.0, "centre_eV": -1.67, "lower_mark_eV": -5.1, "upper_mark_eV": -0.2}, "Ag 4d": {"electrons_per_atom": 9.7, "centre_eV": -5.18, "lower_mark_eV": -5.5, "upper_mark_eV": -4.7}}, "states_at_the_fermi_level_per_eV_per_atom": 1.17, "mean_states_per_eV_per_atom_in_ranges_from_the_fermi_level": {"−1.5 to 0 eV": 0.84, "−0.3 to 0 eV": 1.03, "0 to 0.3 eV": 0.97, "0 to 1.5 eV": 1.1}, "shares_at_the_fermi_level_percent": {"Y 4d": 42, "La 5d": 32, "La 4f": 3, "Ag 4d": 3, "the rest": 21}, "states_at_the_fermi_level_per_eV_per_atom_of_its_element": {"La 5d": 1.49, "La 4f": 0.15, "Y 4d": 1.3, "Ag 4d": 0.088}}, "structure": {"cell": {"a": 3.692, "b": 5.193, "c": 22.642}, "sites": [["La", "4i", 0, 0, 0.2255], ["Y", "2a", 0, 0, 0], ["Y", "4j", 0.5, 0, 0.3857], ["Ag", "2c", 0.5, 0.5, 0], ["Ag", "4j", 0.5, 0, 0.1067]], "relaxed_in": "r²SCAN", "starting_structure": "a calculated one from the Alexandria database"}, "ground_state": {"method": "r²SCAN", "program": "our DFT code", "energy_above_hull_meV_per_atom": 53, "magnetic_order": "none"}, "notes_on_the_results": {"notes": ["Within 1.5 eV of the Fermi level the density of states, per eV and atom and averaged over about 0.1 eV, is highest (1.31) at +1.25 eV. Within 1.5 eV of the Fermi level it is lowest (0.64) at −1.15 eV."]}, "run_times": {"this_property": ["Our DFT code, r²SCAN single point with density of states (8 atoms, 10×10×10 k-mesh, 18×18×18 k-mesh for the density of states): 69 s on 16 vCPUs (AMD EPYC)."]}}